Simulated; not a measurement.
{"formula": "C11H15N5O6", "space_group": "P2_1", "property": "electric field gradients and quadrupole couplings", "method": {"name": "r²SCAN+rVV10", "program": "dft", "known_error": "In our tests on 74 crystals, 83 quadrupole couplings of various elements lay typically 10% from the measured ones, and within 25% four times in five, though small ones can be far off."}, "notes": ["The gradients are for atoms at rest. Vzz is the tensor's principal value of largest size. A coupling is the size of eQVzz/h, for the isotope's tabulated quadrupole moment Q (Stone, IAEA, INDC(NDS)-0833, 2021). A site's number counts its element's sites in the structure's order.", "Our tests had no ²H, and no ¹⁴N in a molecule. Where water or a CH₃, NH₃ or NH₄ group turns, a measured coupling is an average, and can be far smaller.", "The remaining notes are on the crystal's structure and ground state.", "In a crystal of molecules, the gap in r²SCAN+rVV10 was typically 35 to 45% narrower than by G₀W₀ in our tests."], "caution": "Some of these results are doubtful; see the notes after them.", "structure": {"cell": {"a": 4.638, "b": 7.373, "c": 18.569, "beta": 95.08}, "sites": [["C", "2a", 0.0103, 0, 0.3402], ["C", "2a", 0.011, 0.1425, 0.1618], ["C", "2a", 0.0515, 0.0691, 0.6572], ["C", "2a", 0.0794, 0.4159, 0.0956], ["C", "2a", 0.1462, 0.8712, 0.3969], ["C", "2a", 0.1658, 0.3068, 0.1553], ["C", "2a", 0.1834, 0.9587, 0.2762], ["C", "2a", 0.1954, 0.3776, 0.821], ["C", "2a", 0.1975, 0.703, 0.3515], ["C", "2a", 0.21, 0.6032, 0.8923], ["C", "2a", 0.2804, 0.7228, 0.9507], ["H", "2a", 0.0076, 0.8418, 0.4401], ["H", "2a", -0.0114, 0.472, 0.3003], ["H", "2a", 0.0217, 0.1422, 0.3561], ["H", "2a", 0.0955, 0.4131, 0.423], ["H", "2a", 0.1915, 0.5438, 0.091], ["H", "2a", 0.2161, 0.4635, 0.6729], ["H", "2a", 0.2543, 0.138, 0.6742], ["H", "2a", 0.2354, 0.2497, 0.7955], ["H", "2a", 0.38, 0.0384, 0.2768], ["H", "2a", 0.3922, 0.6325, 0.3742], ["H", "2a", 0.4012, 0.8557, 0.577], ["H", "2a", 0.3812, 0.0751, -0.0014], ["H", "2a", 0.43, 0.173, 0.4379], ["H", "2a", 0.4809, 0.8828, 0.4707], ["H", "2a", 0.4678, 0.2783, 0.9565], ["O", "2a", 0.0856, 0.9791, 0.5905], ["O", "2a", 0.251, 0.7708, 0.2809], ["O", "2a", 0.4162, 0.9468, 0.4253], ["O", "2a", 0.4245, 0.3125, 0.2666], ["O", "2a", 0.432, 0.3059, 0.4457], ["O", "2a", 0.4496, 0.9948, 0.8169], ["N", "2a", 0.0172, 0.9935, 0.2068], ["N", "2a", 0.1307, 0.8794, 0.9551], ["N", "2a", 0.335, 0.4384, 0.8804], ["N", "2a", 0.3926, 0.3746, 0.2041], ["N", "2a", 0.4916, 0.6882, 0.0018]], "relaxed_in": "r²SCAN+rVV10", "starting_structure": "a measured one from the Crystallography Open Database"}, "values": {"sites": {"C1": {"Vzz_1e21_V_per_m2": 0.81, "asymmetry": 0.95}, "C2": {"Vzz_1e21_V_per_m2": -2.41, "asymmetry": 0.17}, "C3": {"Vzz_1e21_V_per_m2": 3.94, "asymmetry": 0.25}, "C4": {"Vzz_1e21_V_per_m2": 3.45, "asymmetry": 0.55}, "C5": {"Vzz_1e21_V_per_m2": 3.54, "asymmetry": 0.26}, "C6": {"Vzz_1e21_V_per_m2": 2.81, "asymmetry": 0.02}, "C7": {"Vzz_1e21_V_per_m2": -4.11, "asymmetry": 0.69}, "C8": {"Vzz_1e21_V_per_m2": -2.86, "asymmetry": 0.19}, "C9": {"Vzz_1e21_V_per_m2": 4.11, "asymmetry": 0.05}, "C10": {"Vzz_1e21_V_per_m2": -1.15, "asymmetry": 0.38}, "C11": {"Vzz_1e21_V_per_m2": 2.87, "asymmetry": 0.4}, "H1": {"Vzz_1e21_V_per_m2": 2.67, "asymmetry": 0.07, "isotope": "2H", "quadrupole_coupling_size_MHz": 0.184, "highest_NQR_line_MHz": 0.142}, "H2": {"Vzz_1e21_V_per_m2": 2.67, "asymmetry": 0.08, "isotope": "2H", "quadrupole_coupling_size_MHz": 0.184, "highest_NQR_line_MHz": 0.142}, "H3": {"Vzz_1e21_V_per_m2": 2.8, "asymmetry": 0.01, "isotope": "2H", "quadrupole_coupling_size_MHz": 0.193, "highest_NQR_line_MHz": 0.146}, "H4": {"Vzz_1e21_V_per_m2": 3.2, "asymmetry": 0.17, "isotope": "2H", "quadrupole_coupling_size_MHz": 0.221, "highest_NQR_line_MHz": 0.175}, "H5": {"Vzz_1e21_V_per_m2": 2.77, "asymmetry": 0.06, "isotope": "2H", "quadrupole_coupling_size_MHz": 0.191, "highest_NQR_line_MHz": 0.146}, "H6": {"Vzz_1e21_V_per_m2": 2.76, "asymmetry": 0.01, "isotope": "2H", "quadrupole_coupling_size_MHz": 0.191, "highest_NQR_line_MHz": 0.144}, "H7": {"Vzz_1e21_V_per_m2": 2.69, "asymmetry": 0.1, "isotope": "2H", "quadrupole_coupling_size_MHz": 0.186, "highest_NQR_line_MHz": 0.144}, "H8": {"Vzz_1e21_V_per_m2": 2.78, "asymmetry": 0.09, "isotope": "2H", "quadrupole_coupling_size_MHz": 0.192, "highest_NQR_line_MHz": 0.149}, "H9": {"Vzz_1e21_V_per_m2": 2.66, "asymmetry": 0.05, "isotope": "2H", "quadrupole_coupling_size_MHz": 0.184, "highest_NQR_line_MHz": 0.14}, "H10": {"Vzz_1e21_V_per_m2": 2.64, "asymmetry": 0.07, "isotope": "2H", "quadrupole_coupling_size_MHz": 0.183, "highest_NQR_line_MHz": 0.14}, "H11": {"Vzz_1e21_V_per_m2": 3.23, "asymmetry": 0.11, "isotope": "2H", "quadrupole_coupling_size_MHz": 0.223, "highest_NQR_line_MHz": 0.174}, "H12": {"Vzz_1e21_V_per_m2": 3.05, "asymmetry": 0.16, "isotope": "2H", "quadrupole_coupling_size_MHz": 0.211, "highest_NQR_line_MHz": 0.166}, "H13": {"Vzz_1e21_V_per_m2": 3.0, "asymmetry": 0.1, "isotope": "2H", "quadrupole_coupling_size_MHz": 0.207, "highest_NQR_line_MHz": 0.161}, "H14": {"Vzz_1e21_V_per_m2": 2.92, "asymmetry": 0.17, "isotope": "2H", "quadrupole_coupling_size_MHz": 0.202, "highest_NQR_line_MHz": 0.16}, "H15": {"Vzz_1e21_V_per_m2": 2.86, "asymmetry": 0.18, "isotope": "2H", "quadrupole_coupling_size_MHz": 0.197, "highest_NQR_line_MHz": 0.157}, "O1": {"Vzz_1e21_V_per_m2": -15.8, "asymmetry": 0.93, "isotope": "17O", "quadrupole_coupling_size_MHz": 9.78, "highest_NQR_line_MHz": 2.62}, "O2": {"Vzz_1e21_V_per_m2": 18.4, "asymmetry": 0.99, "isotope": "17O", "quadrupole_coupling_size_MHz": 11.4, "highest_NQR_line_MHz": 3.03}, "O3": {"Vzz_1e21_V_per_m2": -15.3, "asymmetry": 0.99, "isotope": "17O", "quadrupole_coupling_size_MHz": 9.5, "highest_NQR_line_MHz": 2.52}, "O4": {"Vzz_1e21_V_per_m2": -21.2, "asymmetry": 0.87, "isotope": "17O", "quadrupole_coupling_size_MHz": 13.1, "highest_NQR_line_MHz": 3.54}, "O5": {"Vzz_1e21_V_per_m2": -11.5, "asymmetry": 0.88, "isotope": "17O", "quadrupole_coupling_size_MHz": 7.14, "highest_NQR_line_MHz": 1.93}, "O6": {"Vzz_1e21_V_per_m2": -21.3, "asymmetry": 0.84, "isotope": "17O", "quadrupole_coupling_size_MHz": 13.2, "highest_NQR_line_MHz": 3.58}, "N1": {"Vzz_1e21_V_per_m2": -6.2, "asymmetry": 0.25, "Vzz_axis": "at 88° to its shortest bond (to C)", "isotope": "14N", "quadrupole_coupling_size_MHz": 3.07, "highest_NQR_line_MHz": 2.49}, "N2": {"Vzz_1e21_V_per_m2": -7.63, "asymmetry": 0.25, "Vzz_axis": "at 57° to its shortest bond (to C)", "isotope": "14N", "quadrupole_coupling_size_MHz": 3.77, "highest_NQR_line_MHz": 3.07}, "N3": {"Vzz_1e21_V_per_m2": -7.25, "asymmetry": 0.12, "Vzz_axis": "at 50° to its shortest bond (to C)", "isotope": "14N", "quadrupole_coupling_size_MHz": 3.58, "highest_NQR_line_MHz": 2.8}, "N4": {"Vzz_1e21_V_per_m2": -1.82, "asymmetry": 0.77, "Vzz_axis": "at 60° to its shortest bond (to O)", "isotope": "14N", "quadrupole_coupling_size_MHz": 0.901, "highest_NQR_line_MHz": 0.85}, "N5": {"Vzz_1e21_V_per_m2": -5.64, "asymmetry": 0.49, "Vzz_axis": "at 89° to the line to its nearest atom, an H", "isotope": "14N", "quadrupole_coupling_size_MHz": 2.79, "highest_NQR_line_MHz": 2.43}}}, "ground_state": {"method": "r²SCAN+rVV10", "program": "dft", "energy_above_hull_meV_per_atom": 288, "magnetic_order": "none"}, "notes_on_the_results": {"notes": ["By Löwdin's projections, N1's p orbital along the axis of Vzz holds 1.49 electrons, and the two across it 1.19 each on average; N2's p orbital along the axis of Vzz holds 1.58 electrons, and the two across it 1.19 each on average; N3's p orbital along the axis of Vzz holds 1.55 electrons, and the two across it 1.18 each on average. These counts move charge from anions to cations, so they compare only between sites with like neighbours, and to about 0.03 electron. In our tests such counts followed large changes of a gradient, but not always those of about 10%.", "Where the asymmetry is near 1, Vzz's sign and axis say little.", "The remaining notes are on the crystal's structure and ground state.", "Its volume ends 6% smaller than in the measured structure from which it began. The calculation leaves out thermal and zero-point expansion."]}, "run_times": {"this_property": ["r²SCAN+rVV10 single point with electric field gradients (74 atoms, 64 k-points): 38 s on 16 vCPUs (Intel Xeon).", "r²SCAN+rVV10 single point (74 atoms, 64 k-points): 82 s on 16 vCPUs (Intel Xeon).", "Together these used 32 vCPU-minutes."]}}